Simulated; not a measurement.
{"fragment": "Ta(NH3)I", "formula": "TaH3NI", "face": "ε-TaN(10-11)", "about": "Part of a network of reactions for the thermal atomic layer deposition of TaN on itself. The slab was cut from the crystal at rev-vdW-DF2's lattice (a = 5.210, c = 2.913 Å), and is 9.2 Å thick, with its lowest 58% of atoms held and N outermost. In rev-vdW-DF2 it had the lowest surface energy of 12 endings with the film's own formula, of 4 low-index faces that aren't polar, each in its smallest cell. In rev-vdW-DF2's tests of this slab with Cl, CO and an adatom, a finer k-mesh than the energies' moved an energy of adsorption by up to 0.02 eV (0.7%), a wider cell (where the site was the same) by 0.006 eV (0.3%), and more held layers by 0.03 eV (1.1%), where the percentages are of those energies' mean size. Vibrations are taken on a rigid slab, so by the reduced mass the stretch of a bond to one of its N, other than H's, can be a quarter or more too low. The film is taken to be this form of the crystal, though it may grow in another, or be amorphous.", "method": "Plane-wave PAW DFT. rev-vdW-DF2 made the structures and vibrations, from starts that learned potentials proposed, and r²SCAN+rVV10, optB88-vdW and RPBE are single points on those structures. optB88-vdW is close kin to rev-vdW-DF2, so their agreement shows little, and RPBE has no dispersion, so it binds large fragments too weakly. A star marks what is adsorbed. Each fragment is alone in its cell on a clean face, where a film that grows is crowded and rough. Energies are electronic, with no zero-point energy unless they say so. The slab is Ta48N48, with its lowest 56 atoms held, in a cell of 1.12 nm² by 25 Å, with a dipole correction. Its k-mesh is 2×2 shifted for structures and 3×3 shifted for energies, which are extrapolated from a Gaussian smearing of 0.2 eV. Each energy had a search for lower electronic states. rev-vdW-DF2's also tested for a magnet, and the other methods have spin only where it found one. Free molecules and solids were relaxed in rev-vdW-DF2 too, in cells and meshes of their own, and each method has one cutoff for them and the slab. Atoms count as bonded within 1.22 times the sum of their covalent radii plus 0.1 Å, and hollows of different stacking aren't told apart. Wavenumbers are with the slab held still, so by the reduced mass the stretch of a bond to one of its atoms is too low, by up to about half where that atom is much the lighter.", "search": "The learned potential PET-MAD relaxed 112 starts, which were made by docking it at random sites. It then tried 64 changes to the lowest. Another learned potential relaxed 144 more starts. DFT relaxed 5 of the proposed structures.", "known_errors": ["Against 9 binding energies of H, O and small molecules on Ru, Rh and Ir, derived from measurements, the mean absolute error was 0.33 eV (29% of the mean size) in rev-vdW-DF2, 0.49 (43%) in r²SCAN+rVV10, 0.33 (29%) in optB88-vdW and 0.29 (25%) in RPBE. In rev-vdW-DF2, all of them were too strong. RPBE's error is mostly that of NH₃ and two alkanes, which it binds too weakly or not at all. In rev-vdW-DF2, 7 differences between them of over 0.2 eV (0.61 on average) were 25% off, and 100% had the right sign. So rev-vdW-DF2 missed our pass mark (0.2 eV and 25%, with differences under 50% off and 85% right in sign). Trends between faces are barely tested. No measured case had a halogen, a precursor or a large ligand, or was on Mo or a compound.", "In all 26 whole reactions that were checked against tabulated enthalpies (of metal halides, carbonyls and RuO₄), all four methods put the way from the gaseous precursor to the film too far uphill, by a mean 1.6 to 1.9 eV a molecule (47% to 57% of the mean size). Their spread doesn't show this error, and how it's shared among the steps is unknown.", "A random 75 early fragments were searched again, about three times as hard and from another seed. In rev-vdW-DF2 that found a state over 0.1 eV lower (3% of a mean formation energy) in 6 of them, by at most 0.8 eV. The larger ones among them had had about 50 to 65 starts on PET-MAD, where later ones have 112."], "first_starts_that_became_something_else_on_PET-MAD": {"Ta(NH3)* + I*": 10, "TaI* + NH3*": 1}, "formation_energy_eV": {"reaction": "Ta(solid) + HI(g) + NH3(g) → Ta(NH3)I* + 0.5 H2(g)", "rev-vdW-DF2": -2.76, "r²SCAN+rVV10": -2.95, "optB88-vdW": -2.88, "RPBE": -1.84, "range": "1.11 eV, 43% of their mean size (0.19 eV without RPBE)", "signs": "agree"}, "in_rev-vdW-DF2": {"bonded": "Ta to 2 N and 4 Ta; I to 1 Ta", "bonds_to_the_slab_Å": {"Ta1–N(s)": [2.04, 2.05], "Ta1–Ta(s)": [2.83, 2.85, 3.12, 3.29], "I2–Ta(s)": [3.16]}, "own_bonds_Å": {"Ta1–I2": 2.77, "Ta1–N3": 2.31, "N3–H4": 1.03, "N3–H5": 1.03, "N3–H6": 1.03}, "bader_charge_e": 0.74, "bader_charges_e": {"Ta1": 1.24, "I2": -0.56, "N3": -1.1, "H4": 0.39, "H5": 0.4, "H6": 0.38}, "work_function_eV": {"clean": 4.28, "with_it": 3.33}, "d_band_centre_of_the_bonded_atoms_when_clean_eV": 0.95, "largest_move_of_a_slab_atom_Å": 0.2, "wavenumbers_cm-1": "33 51 64 84 89 113 120 160 189 349 531 576 1180 1579 1593 3311 3413 3429", "poses_and_their_eV_above_it_on_the_structures_mesh": [["Ta to 2 N and 4 Ta; I to 1 Ta", 0.0], ["Ta to 2 N and 4 Ta; I to 2 Ta", 0.1], ["Ta to 2 N and 4 Ta; I to 1 Ta", 0.14]], "structure_Å": "Ta1 0.00 0.00 0.98; I2 0.68 2.33 2.31; N3 0.27 -1.37 2.81; H4 -0.23 -2.26 2.68; H5 1.27 -1.59 2.86; H6 -0.01 -0.98 3.72; Ta(s) -1.72 0.18 -1.27; Ta(s) 0.25 2.77 -0.79; Ta(s) 0.27 -2.50 -0.88; N(s) 0.35 0.70 -0.91; Ta(s) 2.43 0.04 -0.50; N(s) -1.23 -1.41 0.18"}, "run_times": ["a search for a fragment's poses with the learned potential PET-MAD (102 atoms): 1,289 s on 16 vCPUs (Intel Xeon).", "relaxations with a learned potential, and not DFT (102 atoms): 26 s on one shared H100.", "rev-vdW-DF2 relaxation of a slab, 6 runs (96 to 102 atoms): 72 to 584 s each on 16 vCPUs (AMD EPYC, Intel Xeon).", "rev-vdW-DF2 single point on a slab, with a search for lower electronic states, 4 runs (96 to 102 atoms): 51 to 1,028 s each on 16 vCPUs (AMD EPYC, Intel Xeon).", "r²SCAN+rVV10 single point on a slab, with a search for lower electronic states, 2 runs (96 to 102 atoms): 292 to 514 s each on 16 vCPUs (AMD EPYC, Intel Xeon).", "optB88-vdW single point on a slab, with a search for lower electronic states, 2 runs (96 to 102 atoms): 78 to 100 s each on 16 vCPUs (AMD EPYC).", "RPBE single point on a slab, with a search for lower electronic states, 2 runs (96 to 102 atoms): 122 to 153 s each on 16 vCPUs (Intel Xeon).", "rev-vdW-DF2 force constants of an adsorbate by finite differences in the DFT code (102 atoms): 1,395 s on 16 vCPUs (AMD EPYC)."]}